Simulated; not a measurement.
{"formula": "HgCdTe2", "space_group": "Pmn2_1", "property": "point defect", "of": {"defect": "interstitial H"}, "method": {"name": "DD-RSH-CAM supercell at one k-point, with the atoms held where r²SCAN+rVV10 left them after a search in PBEsol, and corrected for its size", "program": "VASP 6.6.1, with our DFT code for the band gap and the permittivities, and pydefect 0.10.1 for the correction", "known_error": "Hydrogen's levels were 0.13 eV from measured ones on average in eight semiconductors."}, "notes": ["Those differ slightly, which adds to the error of any difference between the runs, and can by itself fail a check.", "Charges from +1 to −1 were calculated, in a supercell of 48 atoms whose images lie 11.0 Å apart. There, at one mean-value k-point, away from Γ, VASP relaxed twelve defect structures with PBEsol, and then, with r²SCAN+rVV10, the best at each charge that the defect held. A relaxation stops, often at its first step in the second functional, once it is predicted to gain under 4 meV more in the first or 8 meV in the second, and that gain is counted. One that runs out of steps may have up to 50 meV left. The size correction (after Kumagai and Oba) uses a static permittivity of 13.5 to 14.5 by axis, from our DFT code's perturbation theory with r²SCAN. That functional gives this crystal a direct gap of only 0.34 eV, so the permittivity is a rough one, from a coarse k-mesh that avoids the points of high symmetry.", "A shallow level's depth isn't the hybrid's own, since the model takes its mass and permittivity from the study in r²SCAN.", "The remaining notes are on the crystal's structure and ground state.", "The ground state's two gaps alone don't show whether spin–orbit coupling has inverted the bands.", "With spin–orbit coupling a gap in r²SCAN+rVV10 is usually too narrow, unless the bands are inverted, so it needn't be nearer the real one than the gap without."], "caution": "Some of these results are doubtful; see the notes after them.", "values": {"host_band_gap_eV": 1.0, "stable_charges": [1, 0], "transition_levels": [{"charges": "+1/0", "above_valence_band_eV": 1.0, "below_conduction_band_eV": 0.0, "kind": "shallow donor"}]}, "structure": {"cell": {"a": 4.604, "b": 7.965, "c": 7.568}, "sites": [["Hg", "2a", 0, 0.0829, 0], ["Cd", "2a", 0, 0.4177, 0.4997], ["Te", "2a", 0, 0.0841, 0.3739], ["Te", "2a", 0, 0.4173, 0.8729]], "relaxed_in": "r²SCAN+rVV10", "starting_structure": "a calculated one from the Alexandria database"}, "ground_state": {"method": "r²SCAN+rVV10", "program": "our DFT code", "energy_above_hull_meV_per_atom": 9, "magnetic_order": "none"}, "notes_on_the_results": {"notes": ["VASP then ran DD-RSH-CAM on three of the defect's structures and on the perfect cell, with the atoms held. Those are the states that were stable in r²SCAN or might become so, and the hybrid hasn't tested any other charge. The valence-band top is the perfect cell's highest level, moved by r²SCAN's step from its k-point to the true top, and the gap of 1.0 eV is DD-RSH-CAM's by our DFT code. These values leave out spin–orbit coupling, which narrows the ground state's gap by 0.23 eV. DD-RSH-CAM's share of exact exchange falls from 100% at short range to 10% at long range, which is the inverse of the crystal's electronic permittivity, and is half way between at 0.4 Å.", "As the Fermi level rises through the gap, the defect's charge goes from +1 to 0. (+1/0) is shallow: no deeper state of its electron was found, and a hydrogen-like model with a calculated band mass of 0.065 free-electron masses binds it by under 0.01 eV. No negative state was found to be stable in the gap (though the crossing (+1/−1) lies only 0.15 eV inside the conduction band).", "Counting from the valence-band top, the study from r²SCAN+rVV10's energies, in HSE06's gap of 0.7 eV, has (+1/0) shallow, under 0.01 eV from the conduction-band bottom by a hydrogen-like model.", "At a charge of +1, it has 1 Te at 1.70 Å, and one Hg atom has moved 0.7 Å away from it.", "Only its likeliest places were calculated, so a lower one may have been missed. With so narrow a gap in r²SCAN the bands are far from parabolic, so the band mass is rough, and so is a shallow level's depth. Only the nearest neighbours are listed, so longer bonds may be left out.", "Another form of this crystal is 5 meV per atom lower, so this one may be unstable to a distortion that this supercell can't hold.", "The remaining notes are on the crystal's structure and ground state.", "In r²SCAN+rVV10, a gap as narrow as this crystal's is often half the real one, or less."]}, "run_times": {"this_property": ["Our DFT code, r²SCAN DFPT permittivity and Born charges with their ground state (8 atoms, 144 k-points, further k-points of its own for the field's response): 83 s on 16 vCPUs (AMD EPYC).", "Our DFT code, RPA@r²SCAN dielectric matrix at one q-point with its ground state (8 atoms, 2 k-points, 1,158 empty bands, 150 eV screening cutoff): 25 s on 16 vCPUs (AMD EPYC).", "Our DFT code, DD-RSH-CAM single point (8 atoms, 54 k-points): 1.9 min on 16 vCPUs (AMD EPYC).", "Our DFT code, r²SCAN single point, 2 runs (8 atoms): 10 s (45 k-points) and 20 s (144 k-points) on 4 vCPUs.", "Our DFT code, r²SCAN single point with band energies (8 atoms, 90 k-points, bands at 111 k-points): 14 s on 16 vCPUs (AMD EPYC).", "Our DFT code, r²SCAN single point with band energies, 2 runs (8 atoms, 90 k-points, bands at 4 k-points): 15 to 18 s each on 4 vCPUs (AMD EPYC).", "Our DFT code, HSE06 single point (8 atoms, 54 k-points): 1.8 min on 16 vCPUs (AMD EPYC).", "Our DFT code, r²SCAN single point with band energies (8 atoms, 72 k-points, bands at 4 k-points): 15 s on 4 vCPUs (AMD EPYC).", "Our DFT code, r²SCAN DFPT permittivity and Born charges with their ground state (8 atoms, 45 k-points): 3.0 min on 16 vCPUs (AMD EPYC).", "Our DFT code, r²SCAN DFPT Γ-point phonons with their ground state (8 atoms, 45 k-points): 15 min on 16 vCPUs (AMD EPYC).", "pydefect, finite-size charge corrections, 16 runs: 2 to 4 s each on 4 vCPUs, summing to 41 s.", "Its runs, timed or not, include those on the perfect crystal, and the semilocal search for the defect's structures."]}}